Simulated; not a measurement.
{"material": "amorphous Sn₀.₆Zn₀.₄O₁.₆ on Si", "family": "amorphous insulators on silicon, germanium and other cubic channels", "design": {"channel": "Si", "host": "Sn", "guest": "Zn", "share": 0.4, "nitrogen": 0}, "what": "one periodic stack of amorphous Sn₀.₆Zn₀.₄O₁.₆ and Si(001), with two interfaces", "formula": "Sn30Zn20O96Si88", "method": "A stack is periodic, with two abrupt interfaces on Si(001), and has no native oxide, interlayer, hydrogen or fixed charge. The insulator has just enough extra anions to take the electrons of the faces' cut bonds. The insulator was melted and quenched between the faces by the learned potential PET-MAD, with every mass set to 25 u, under restraints that keep the channel whole, its back bonds free of anions, the anions apart and the film unpolarised. Then r²SCAN relaxed it for up to about eight steps at one k-point, with the channel's inner planes held, and lined up the two sides by the potentials at their atoms. The insulator's edges are medians over 6 cells of the glass alone, which PET-MAD quenched and r²SCAN relaxed. They are from PBE0 with 1/ε∞ of exact exchange, in one snapshot of PET-MAD's zero-point and 300 K vibrations. The channel's edges are HSE06's at r²SCAN's lattice, with the valence edge raised as spin–orbit coupling raises r²SCAN's. The code is our DFT code, but for the channel's lattice and spin–orbit shift and the glass's ε∞, which are VASP's.", "check_against_measurements": {"summary": "This method failed its check, against internal photoemission from one group on 12 channels and photoemission from seven groups on silicon. Between channels, a change in the insulator's conduction edge over the channel's valence edge was 0.68 eV off (root mean square), where 0.5 was allowed and predicting no change gives 0.70. A change of insulator was 0.69 eV off for electrons, against 0.64, and 0.87 for holes, against 0.92. Without silica, both were about twice as far off as predicting no change. Against internal photoemission, the conduction edges of insulators other than silica lay 0.5 eV too low on silicon, on average, and 0.5 eV too high on germanium. Barriers for holes were 0.7 eV too high on average, and Al₂O₃'s and HfO₂'s on silicon 0.9 to 2.3 eV too high. Nine of the alloy channels weren't compared, SiGe among them. The channel's gap, which the barrier for electrons subtracts, is unchecked, as are the density, the permittivity and the bonds.", "properties": {}}, "caveats": ["The potential feels no long-range field, and it sets where the ions near the interface end up, and so the interface's dipole. Melting eight pairs again in r²SCAN moved their mean barriers by up to 0.7 eV, and the standard errors leave that out.", "A stack has a gap if r²SCAN gives it over 0.3 eV at its one k-point. The others are averaged in, and the mean is unsound if they are the majority.", "By our own rule, a cell is partly crystallised if its cations' strongest Bragg peak is over half a perfect crystal's. Glassy ones have 0.15 to 0.4 of it, and some lie between.", "The hybrid's gaps of these glasses can miss those of real films by about 2 eV either way. Silica's is 9.9 eV against a measured 8.9 (Afanas'ev and Stesmans, 2000)."], "this_stack": {"electron_barrier_ev": null, "hole_barrier_ev": null, "r2scan_gap_at_one_k_point_ev": 0.054}, "mean_of_all_stacks": {"electron_barrier_ev": null, "hole_barrier_ev": null, "percent_with_a_gap": 0.0}, "partly_crystallised": false, "strongest_bragg_peak_of_the_cations": 0.193, "mean_atom_of_the_channel_faces": {"bonds_to_insulator_anions": 2.25, "bonds_to_insulator_cations": 0.0, "bonds_along_the_face": 0.125, "share_with_under_four_bonds": 0.0}, "largest_force_left_ev_angstrom": 0.413, "quench_ps": 14.4, "structure_from_learned_potential": {"lattice_angstrom": [[10.88, 0.0, 0.0], [0.0, 10.88, 0.0], [0.0, 0.0, 31.766]], "sites_fractional": [["Si", 0.9794, 0.9824, 0.43], ["Si", 0.3236, 0.2539, 0.4441], ["Si", 0.0225, 0.5253, 0.4349], ["Si", 0.2401, 0.728, 0.4293], ["Si", 0.5256, 0.0107, 0.4249], ["Si", 0.7297, 0.2244, 0.4308], ["Si", 0.4802, 0.4829, 0.425], ["Si", 0.7768, 0.7657, 0.428], ["Si", 0.1066, 0.3937, 0.3834], ["Si", 0.3755, 0.1257, 0.3857], ["Si", 0.1284, 0.8761, 0.3882], ["Si", 0.3779, 0.6275, 0.3837], ["Si", 0.6255, 0.3689, 0.3861], ["Si", 0.8757, 0.1259, 0.3865], ["Si", 0.6318, 0.8676, 0.3839], ["Si", 0.8822, 0.6198, 0.3853], ["Si", 0.9992, 0.2493, 0.3435], ["Si", 0.2492, 0.0005, 0.3438], ["Si", 0.0035, 0.7517, 0.3432], ["Si", 0.2495, 0.5014, 0.3425], ["Si", 0.5001, 0.2492, 0.3421], ["Si", 0.7521, 0.001, 0.3424], ["Si", 0.5016, 0.7508, 0.3418], ["Si", 0.7497, 0.498, 0.3439], ["Si", 0.125, 0.125, 0.2997], ["Si", 0.375, 0.375, 0.2997], ["Si", 0.125, 0.625, 0.2997], ["Si", 0.375, 0.875, 0.2997], ["Si", 0.625, 0.125, 0.2997], ["Si", 0.875, 0.375, 0.2997], ["Si", 0.625, 0.625, 0.2997], ["Si", 0.875, 0.875, 0.2997], ["Si", 0.0, 0.0, 0.2569], ["Si", 0.25, 0.25, 0.2569], ["Si", 0.0, 0.5, 0.2569], ["Si", 0.25, 0.75, 0.2569], ["Si", 0.5, 0.0, 0.2569], ["Si", 0.75, 0.25, 0.2569], ["Si", 0.5, 0.5, 0.2569], ["Si", 0.75, 0.75, 0.2569], ["Si", 0.125, 0.375, 0.2141], ["Si", 0.375, 0.125, 0.2141], ["Si", 0.125, 0.875, 0.2141], ["Si", 0.375, 0.625, 0.2141], ["Si", 0.625, 0.375, 0.2141], ["Si", 0.875, 0.125, 0.2141], ["Si", 0.625, 0.875, 0.2141], ["Si", 0.875, 0.625, 0.2141], ["Si", 0.0, 0.25, 0.1712], ["Si", 0.25, 0.0, 0.1712], ["Si", 0.0, 0.75, 0.1712], ["Si", 0.25, 0.5, 0.1712], ["Si", 0.5, 0.25, 0.1712], ["Si", 0.75, 0.0, 0.1712], ["Si", 0.5, 0.75, 0.1712], ["Si", 0.75, 0.5, 0.1712], ["Si", 0.125, 0.125, 0.1284], ["Si", 0.375, 0.375, 0.1284], ["Si", 0.125, 0.625, 0.1284], ["Si", 0.375, 0.875, 0.1284], ["Si", 0.625, 0.125, 0.1284], ["Si", 0.875, 0.375, 0.1284], ["Si", 0.625, 0.625, 0.1284], ["Si", 0.875, 0.875, 0.1284], ["Si", 0.0031, 0.0016, 0.0842], ["Si", 0.2492, 0.2503, 0.0838], ["Si", 0.0016, 0.5008, 0.0854], ["Si", 0.2467, 0.7531, 0.0857], ["Si", 0.497, 0.9951, 0.0828], ["Si", 0.7512, 0.245, 0.084], ["Si", 0.5042, 0.4981, 0.0873], ["Si", 0.7458, 0.7414, 0.0829], ["Si", 0.1365, 0.3921, 0.0412], ["Si", 0.372, 0.1244, 0.039], ["Si", 0.1297, 0.8814, 0.0402], ["Si", 0.3988, 0.6454, 0.048], ["Si", 0.6276, 0.3753, 0.0429], ["Si", 0.8857, 0.1307, 0.0391], ["Si", 0.5667, 0.8087, 0.0456], ["Si", 0.874, 0.6159, 0.0408], ["Si", 0.9974, 0.2819, 0.9974], ["Si", 0.2976, 0.9641, 0.9908], ["Si", 0.9759, 0.77, 0.0019], ["Si", 0.2854, 0.51, 0.9994], ["Si", 0.4765, 0.2848, 0.9994], ["Si", 0.8295, 0.996, 0.9831], ["Si", 0.4899, 0.828, 0.977], ["Si", 0.7713, 0.4689, 0.9959], ["O", 0.0256, 0.7252, 0.9576], ["Sn", 0.0473, 0.3595, 0.747], ["Zn", 0.0881, 0.6719, 0.7452], ["Zn", 0.9931, 0.5592, 0.5346], ["O", 0.071, 0.2342, 0.9563], ["O", 0.4027, 0.2889, 0.8569], ["O", 0.924, 0.143, 0.8795], ["Sn", 0.9123, 0.1326, 0.8174], ["Sn", 0.5955, 0.0098, 0.5884], ["O", 0.9401, 0.0056, 0.9491], ["O", 0.1358, 0.6749, 0.6403], ["O", 0.5748, 0.9629, 0.7304], ["O", 0.6476, 0.4327, 0.5437], ["O", 0.4806, 0.9525, 0.4701], ["Sn", 0.2354, 0.2567, 0.8292], ["Zn", 0.5658, 0.5174, 0.735], ["Sn", 0.9992, 0.2712, 0.6045], ["O", 0.5355, 0.8208, 0.8325], ["O", 0.5396, 0.2544, 0.9533], ["Sn", 0.6587, 0.5872, 0.5108], ["Zn", 0.9651, 0.7334, 0.6512], ["O", 0.4939, 0.8073, 0.6701], ["Sn", 0.5428, 0.1683, 0.8507], ["O", 0.9839, 0.1214, 0.6473], ["O", 0.8329, 0.3212, 0.5804], ["O", 0.2359, 0.5584, 0.9538], ["Zn", 0.8052, 0.0074, 0.8971], ["O", 0.8067, 0.8661, 0.6966], ["Sn", 0.6717, 0.1124, 0.7519], ["Sn", 0.1747, 0.9712, 0.7726], ["O", 0.0746, 0.6784, 0.867], ["Zn", 0.7043, 0.8975, 0.8241], ["O", 0.3669, 0.6609, 0.6216], ["Sn", 0.6407, 0.7894, 0.7174], ["O", 0.667, 0.8495, 0.6045], ["Zn", 0.8942, 0.8598, 0.7535], ["Sn", 0.8468, 0.5161, 0.6887], ["O", 0.8824, 0.372, 0.9832], ["O", 0.0189, 0.3912, 0.6567], ["O", 0.4308, 0.2017, 0.4737], ["O", 0.0524, 0.8148, 0.7774], ["O", 0.7418, 0.3884, 0.6566], ["O", 0.0727, 0.0286, 0.723], ["O", 0.5351, 0.6933, 0.5409], ["Sn", 0.8014, 0.6885, 0.907], ["O", 0.2688, 0.1414, 0.7799], ["O", 0.6937, 0.0628, 0.8503], ["Sn", 0.0711, 0.0899, 0.9175], ["O", 0.9693, 0.4917, 0.4793], ["O", 0.6374, 0.1065, 0.4341], ["O", 0.8148, 0.0157, 0.778], ["Zn", 0.7187, 0.2665, 0.5319], ["O", 0.0248, 0.0324, 0.4747], ["Zn", 0.6467, 0.6628, 0.8062], ["Sn", 0.2921, 0.7549, 0.6702], ["O", 0.2465, 0.993, 0.512], ["Sn", 0.8474, 0.0022, 0.6567], ["O", 0.5534, 0.7621, 0.937], ["Zn", 0.1674, 0.8334, 0.5155], ["Zn", 0.0158, 0.8446, 0.8455], ["O", 0.74, 0.7798, 0.7744], ["O", 0.2069, 0.1351, 0.8753], ["Sn", 0.4231, 0.0753, 0.5183], ["O", 0.285, 0.9079, 0.8217], ["O", 0.7121, 0.013, 0.9514], ["O", 0.8702, 0.5858, 0.6303], ["Sn", 0.6493, 0.2297, 0.6583], ["O", 0.6483, 0.3172, 0.8708], ["O", 0.458, 0.9772, 0.973], ["O", 0.9571, 0.6546, 0.7064], ["O", 0.3821, 0.6327, 0.8264], ["O", 0.0476, 0.2725, 0.8033], ["O", 0.7721, 0.2736, 0.475], ["Zn", 0.1645, 0.7222, 0.9224], ["O", 0.2011, 0.3369, 0.7174], ["O", 0.3067, 0.4134, 0.6246], ["O", 0.2476, 0.6469, 0.7184], ["O", 0.4551, 0.5086, 0.8951], ["O", 0.1878, 0.2447, 0.465], ["O", 0.3309, 0.1339, 0.6931], ["Sn", 0.4809, 0.6936, 0.8821], ["O", 0.8781, 0.4053, 0.7375], ["O", 0.4608, 0.0416, 0.8871], ["O", 0.13, 0.629, 0.4377], ["O", 0.4563, 0.9242, 0.5562], ["Sn", 0.0595, 0.5208, 0.8405], ["O", 0.5256, 0.1688, 0.7879], ["O", 0.8797, 0.4964, 0.8451], ["O", 0.3771, 0.3937, 0.9846], ["Zn", 0.4486, 0.8028, 0.5048], ["O", 0.8782, 0.8726, 0.4384], ["Zn", 0.2949, 0.4498, 0.9108], ["O", 0.0485, 0.016, 0.8159], ["O", 0.5603, 0.223, 0.714], ["Sn", 0.7428, 0.3969, 0.8254], ["O", 0.5126, 0.6938, 0.7527], ["Sn", 0.3963, 0.7875, 0.7904], ["Sn", 0.1347, 0.1375, 0.5122], ["Sn", 0.3847, 0.2486, 0.74], ["Sn", 0.8771, 0.8276, 0.5545], ["O", 0.4373, 0.431, 0.7077], ["Sn", 0.5288, 0.7299, 0.6053], ["Zn", 0.5542, 0.0835, 0.9397], ["O", 0.5251, 0.3166, 0.6219], ["O", 0.6081, 0.4808, 0.7947], ["Zn", 0.4628, 0.4802, 0.6464], ["O", 0.338, 0.811, 0.987], ["O", 0.7828, 0.2467, 0.7926], ["O", 0.4834, 0.0839, 0.632], ["O", 0.0422, 0.738, 0.5382], ["O", 0.3578, 0.3967, 0.434], ["O", 0.2922, 0.7638, 0.476], ["O", 0.5964, 0.1281, 0.5406], ["Sn", 0.7504, 0.4828, 0.5967], ["O", 0.5374, 0.5454, 0.466], ["O", 0.8454, 0.8531, 0.9987], ["Zn", 0.4426, 0.4582, 0.8304], ["O", 0.1851, 0.1952, 0.6243], ["O", 0.325, 0.7827, 0.8992], ["O", 0.2384, 0.0216, 0.9477], ["O", 0.3357, 0.379, 0.7855], ["O", 0.6007, 0.57, 0.6205], ["O", 0.0703, 0.4394, 0.5745], ["O", 0.8375, 0.8496, 0.865], ["O", 0.77, 0.1329, 0.6971], ["Zn", 0.4394, 0.9865, 0.6873], ["Sn", 0.2922, 0.9607, 0.8839], ["O", 0.8112, 0.6152, 0.5493], ["O", 0.7019, 0.5073, 0.9531], ["O", 0.6566, 0.6295, 0.8663], ["O", 0.2508, 0.9248, 0.653], ["O", 0.0999, 0.5168, 0.779], ["O", 0.3126, 0.8771, 0.7405], ["O", 0.6916, 0.6087, 0.7058], ["Zn", 0.5893, 0.4105, 0.9213], ["Sn", 0.1594, 0.0769, 0.6715], ["Zn", 0.2924, 0.4934, 0.7392], ["O", 0.9294, 0.8758, 0.6188], ["Sn", 0.1465, 0.4985, 0.628], ["O", 0.0122, 0.163, 0.5542], ["O", 0.1809, 0.4056, 0.8656], ["O", 0.1111, 0.9166, 0.8923], ["Sn", 0.3617, 0.2326, 0.6131], ["O", 0.7338, 0.1005, 0.618], ["O", 0.3209, 0.1939, 0.5529], ["O", 0.7225, 0.7163, 0.4717]]}, "structure_after_r2scan": {"lattice_angstrom": [[10.88, 0.0, 0.0], [0.0, 10.88, 0.0], [0.0, 0.0, 31.766]], "sites_fractional": [["Si", 0.9821, 0.9772, 0.431], ["Si", 0.3238, 0.2514, 0.4438], ["Si", 0.0253, 0.5229, 0.4378], ["Si", 0.2387, 0.7262, 0.4289], ["Si", 0.5298, 0.0135, 0.4251], ["Si", 0.7308, 0.227, 0.4332], ["Si", 0.4805, 0.4785, 0.4251], ["Si", 0.7799, 0.764, 0.4267], ["Si", 0.1099, 0.3909, 0.3852], ["Si", 0.3774, 0.1239, 0.3854], ["Si", 0.1289, 0.8736, 0.3882], ["Si", 0.3799, 0.6268, 0.3845], ["Si", 0.6272, 0.3671, 0.3869], ["Si", 0.8781, 0.1264, 0.3894], ["Si", 0.6338, 0.8686, 0.3839], ["Si", 0.8853, 0.6158, 0.3858], ["Si", 0.9996, 0.249, 0.3445], ["Si", 0.2491, 0.9998, 0.3438], ["Si", 0.0033, 0.7503, 0.3433], ["Si", 0.2499, 0.5017, 0.3432], ["Si", 0.501, 0.2495, 0.3424], ["Si", 0.7546, 0.0036, 0.3432], ["Si", 0.502, 0.7513, 0.342], ["Si", 0.7497, 0.4971, 0.3441], ["Si", 0.125, 0.125, 0.2997], ["Si", 0.375, 0.375, 0.2997], ["Si", 0.125, 0.625, 0.2997], ["Si", 0.375, 0.875, 0.2997], ["Si", 0.625, 0.125, 0.2997], ["Si", 0.875, 0.375, 0.2997], ["Si", 0.625, 0.625, 0.2997], ["Si", 0.875, 0.875, 0.2997], ["Si", 0.0, 0.0, 0.2569], ["Si", 0.25, 0.25, 0.2569], ["Si", 0.0, 0.5, 0.2569], ["Si", 0.25, 0.75, 0.2569], ["Si", 0.5, 0.0, 0.2569], ["Si", 0.75, 0.25, 0.2569], ["Si", 0.5, 0.5, 0.2569], ["Si", 0.75, 0.75, 0.2569], ["Si", 0.125, 0.375, 0.2141], ["Si", 0.375, 0.125, 0.2141], ["Si", 0.125, 0.875, 0.2141], ["Si", 0.375, 0.625, 0.2141], ["Si", 0.625, 0.375, 0.2141], ["Si", 0.875, 0.125, 0.2141], ["Si", 0.625, 0.875, 0.2141], ["Si", 0.875, 0.625, 0.2141], ["Si", 0.0, 0.25, 0.1712], ["Si", 0.25, 0.0, 0.1712], ["Si", 0.0, 0.75, 0.1712], ["Si", 0.25, 0.5, 0.1712], ["Si", 0.5, 0.25, 0.1712], ["Si", 0.75, 0.0, 0.1712], ["Si", 0.5, 0.75, 0.1712], ["Si", 0.75, 0.5, 0.1712], ["Si", 0.125, 0.125, 0.1284], ["Si", 0.375, 0.375, 0.1284], ["Si", 0.125, 0.625, 0.1284], ["Si", 0.375, 0.875, 0.1284], ["Si", 0.625, 0.125, 0.1284], ["Si", 0.875, 0.375, 0.1284], ["Si", 0.625, 0.625, 0.1284], ["Si", 0.875, 0.875, 0.1284], ["Si", 0.0012, 0.0052, 0.0842], ["Si", 0.2467, 0.2531, 0.0842], ["Si", 0.999, 0.5051, 0.0856], ["Si", 0.246, 0.755, 0.0859], ["Si", 0.4965, 0.9954, 0.0831], ["Si", 0.7506, 0.2474, 0.0845], ["Si", 0.5019, 0.5003, 0.0876], ["Si", 0.7452, 0.7455, 0.0828], ["Si", 0.1381, 0.3991, 0.0427], ["Si", 0.3754, 0.1323, 0.0403], ["Si", 0.1277, 0.8838, 0.0417], ["Si", 0.4001, 0.6515, 0.0487], ["Si", 0.6302, 0.3807, 0.0441], ["Si", 0.8872, 0.1385, 0.0397], ["Si", 0.566, 0.8126, 0.0452], ["Si", 0.8759, 0.6251, 0.0406], ["Si", 0.9983, 0.2928, 0.9993], ["Si", 0.3117, 0.9845, 0.9882], ["Si", 0.9763, 0.7799, 0.0003], ["Si", 0.2877, 0.5168, 0.0014], ["Si", 0.4818, 0.2932, 0.9995], ["Si", 0.8355, 0.0099, 0.9822], ["Si", 0.4955, 0.844, 0.9766], ["Si", 0.7708, 0.4783, 0.9972], ["O", 0.0278, 0.7397, 0.9556], ["Sn", 0.0364, 0.3664, 0.7363], ["Zn", 0.0903, 0.7016, 0.7428], ["Zn", 0.0112, 0.5632, 0.538], ["O", 0.0739, 0.2509, 0.9578], ["O", 0.4034, 0.3179, 0.8558], ["O", 0.9262, 0.1641, 0.8791], ["Sn", 0.9222, 0.1658, 0.8162], ["Sn", 0.5812, 0.0149, 0.5923], ["O", 0.9493, 0.0207, 0.9497], ["O", 0.1563, 0.6541, 0.6598], ["O", 0.5844, 0.9995, 0.7339], ["O", 0.6592, 0.4381, 0.5463], ["O", 0.4808, 0.9557, 0.4702], ["Sn", 0.2365, 0.2878, 0.8281], ["Zn", 0.564, 0.5532, 0.7341], ["Sn", 0.9996, 0.2818, 0.6044], ["O", 0.5269, 0.8468, 0.8309], ["O", 0.5414, 0.2699, 0.9526], ["Sn", 0.6661, 0.5816, 0.5084], ["Zn", 0.9995, 0.7431, 0.6476], ["O", 0.4841, 0.8451, 0.6767], ["Sn", 0.5438, 0.1996, 0.8476], ["O", 0.9918, 0.1188, 0.6406], ["O", 0.8177, 0.3209, 0.594], ["O", 0.2342, 0.566, 0.9572], ["Zn", 0.8078, 0.029, 0.8953], ["O", 0.7998, 0.9, 0.6979], ["Sn", 0.6885, 0.1479, 0.7492], ["Sn", 0.1797, 0.0137, 0.7707], ["O", 0.0704, 0.7058, 0.8606], ["Zn", 0.6988, 0.9285, 0.8225], ["O", 0.3578, 0.7085, 0.6191], ["Sn", 0.6362, 0.8261, 0.718], ["O", 0.6559, 0.8558, 0.6072], ["Zn", 0.8939, 0.8869, 0.7523], ["Sn", 0.8393, 0.5615, 0.6925], ["O", 0.8816, 0.3802, 0.9857], ["O", 0.0058, 0.3807, 0.6647], ["O", 0.4283, 0.2041, 0.4755], ["O", 0.0591, 0.8555, 0.7719], ["O", 0.7259, 0.4337, 0.6619], ["O", 0.0799, 0.1105, 0.7266], ["O", 0.5381, 0.6915, 0.5346], ["Sn", 0.8134, 0.7051, 0.8988], ["O", 0.2833, 0.1735, 0.7806], ["O", 0.69, 0.0888, 0.851], ["Sn", 0.0736, 0.1129, 0.917], ["O", 0.9757, 0.4932, 0.4836], ["O", 0.6374, 0.1095, 0.4376], ["O", 0.8234, 0.0473, 0.7784], ["Zn", 0.7108, 0.2689, 0.5348], ["O", 0.03, 0.0172, 0.4775], ["Zn", 0.641, 0.697, 0.805], ["Sn", 0.3034, 0.7817, 0.6745], ["O", 0.2471, 0.9961, 0.5145], ["Sn", 0.8527, 0.0083, 0.6527], ["O", 0.5532, 0.7805, 0.9358], ["Zn", 0.1622, 0.8399, 0.5129], ["Zn", 0.019, 0.8758, 0.8399], ["O", 0.741, 0.8116, 0.7742], ["O", 0.2084, 0.1636, 0.8751], ["Sn", 0.4218, 0.0743, 0.5187], ["O", 0.2774, 0.929, 0.8201], ["O", 0.7187, 0.0301, 0.9505], ["O", 0.8801, 0.601, 0.6324], ["Sn", 0.6832, 0.258, 0.6558], ["O", 0.6482, 0.3494, 0.8677], ["O", 0.4671, 0.995, 0.9713], ["O", 0.9518, 0.7026, 0.7067], ["O", 0.3748, 0.6576, 0.8259], ["O", 0.0522, 0.3059, 0.8003], ["O", 0.768, 0.2782, 0.4783], ["Zn", 0.1516, 0.7655, 0.9155], ["O", 0.2028, 0.399, 0.7083], ["O", 0.3257, 0.4268, 0.6233], ["O", 0.2759, 0.7035, 0.7344], ["O", 0.4529, 0.5372, 0.8948], ["O", 0.1862, 0.2418, 0.4639], ["O", 0.3326, 0.167, 0.693], ["Sn", 0.4788, 0.721, 0.8799], ["O", 0.8726, 0.4542, 0.7416], ["O", 0.4602, 0.0711, 0.8845], ["O", 0.1321, 0.6271, 0.4412], ["O", 0.459, 0.9162, 0.5556], ["Sn", 0.0591, 0.5464, 0.8329], ["O", 0.5395, 0.2128, 0.7846], ["O", 0.8804, 0.5266, 0.8456], ["O", 0.3814, 0.4019, 0.9895], ["Zn", 0.4518, 0.8005, 0.4988], ["O", 0.8792, 0.8697, 0.4402], ["Zn", 0.2876, 0.4892, 0.908], ["O", 0.0576, 0.049, 0.8162], ["O", 0.5739, 0.2422, 0.7081], ["Sn", 0.7444, 0.4303, 0.8219], ["O", 0.5179, 0.7247, 0.7549], ["Sn", 0.3819, 0.807, 0.7867], ["Sn", 0.1338, 0.1388, 0.5116], ["Sn", 0.4016, 0.2825, 0.7385], ["Sn", 0.8746, 0.8245, 0.5528], ["O", 0.4413, 0.458, 0.7081], ["Sn", 0.5181, 0.7418, 0.5952], ["Zn", 0.5615, 0.1006, 0.936], ["O", 0.5401, 0.3151, 0.6206], ["O", 0.6056, 0.5103, 0.7929], ["Zn", 0.4844, 0.4806, 0.6469], ["O", 0.3432, 0.8318, 0.9881], ["O", 0.7894, 0.2763, 0.792], ["O", 0.4505, 0.0794, 0.6297], ["O", 0.0453, 0.7427, 0.5402], ["O", 0.3567, 0.3946, 0.434], ["O", 0.2901, 0.7687, 0.4752], ["O", 0.5896, 0.13, 0.5436], ["Sn", 0.7546, 0.5031, 0.5989], ["O", 0.539, 0.5298, 0.4678], ["O", 0.849, 0.8669, 0.9982], ["Zn", 0.444, 0.4854, 0.829], ["O", 0.1866, 0.2256, 0.6264], ["O", 0.324, 0.8112, 0.8994], ["O", 0.2437, 0.04, 0.9467], ["O", 0.3361, 0.4071, 0.7836], ["O", 0.595, 0.5887, 0.6165], ["O", 0.0711, 0.4521, 0.5864], ["O", 0.8395, 0.8748, 0.8617], ["O", 0.7973, 0.1647, 0.6955], ["Zn", 0.4448, 0.0232, 0.6944], ["Sn", 0.2943, 0.9879, 0.881], ["O", 0.8141, 0.6242, 0.5502], ["O", 0.6997, 0.5187, 0.9552], ["O", 0.6556, 0.6549, 0.864], ["O", 0.1926, 0.9215, 0.6604], ["O", 0.0996, 0.5409, 0.7722], ["O", 0.3241, 0.9328, 0.7399], ["O", 0.6826, 0.6496, 0.7034], ["Zn", 0.586, 0.4332, 0.9203], ["Sn", 0.1611, 0.0987, 0.6714], ["Zn", 0.2864, 0.5295, 0.7423], ["O", 0.9253, 0.8731, 0.6161], ["Sn", 0.1603, 0.4753, 0.6444], ["O", 0.0096, 0.1914, 0.5502], ["O", 0.1782, 0.4382, 0.8629], ["O", 0.1119, 0.9406, 0.8905], ["Sn", 0.3685, 0.244, 0.6121], ["O", 0.7221, 0.0999, 0.621], ["O", 0.3202, 0.1938, 0.5538], ["O", 0.7236, 0.7112, 0.4698]]}, "definitions": "The barrier for holes is the channel's valence edge less the insulator's, and that for electrons is the insulator's conduction edge less the channel's. By our own rule, the glass's valence edge passes over one filled level for every 20 anions, which in oxides usually puts it 0.2 to 0.7 eV under the highest, and with nitrogen can put it further. Its conduction edge passes over up to as many empty levels that are spread over fewer than ten atoms.", "notes_on_the_results": {"why_null": "Most of this design's stacks have no gap, so charge can cross their interfaces and pin the line-up. The mean barriers are left null, as are those of each stack with no gap."}, "run_times": ["r²SCAN and HSE06 on the channel's crystal in our DFT code (8 atoms): 26 s on 16 vCPUs (Intel Xeon).", "melt, quench and vibrations of the glass with PET-MAD, 6 runs (117 atoms): 1,052 to 2,542 s each on 4 vCPUs (AMD EPYC, Intel Xeon).", "r²SCAN relaxation of the glass in our DFT code, 6 runs (117 atoms): 129 to 874 s each on 16 vCPUs (AMD EPYC, Intel Xeon).", "levels of the glass in our DFT code, once with HSE06 and twice with dielectric-dependent PBE0, 6 runs (117 atoms): 450 to 841 s each on 16 vCPUs (AMD EPYC, Intel Xeon).", "melt and quench of the insulator on the channel with PET-MAD, 10 runs (234 atoms): 573 to 1,590 s each on 16 vCPUs (AMD EPYC, Intel Xeon).", "r²SCAN relaxation of the stack in our DFT code, 10 runs (234 atoms): 119 to 229 s each on 16 vCPUs (AMD EPYC, Intel Xeon)."]}